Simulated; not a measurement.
{"formula": "KHfON", "space_group": "Pca2_1", "property": "effective masses", "method": {"name": "r²SCAN without spin–orbit coupling or phonons, as the bare bands' conductivity masses, averaged over each edge's carriers at 300 K", "program": "The DFT code and BoltzTraP2 26.3.1", "known_error": "We have no test on bands as narrow as its holes', whose masses depend strongly on the functional, and whose real carriers often hop as small polarons, while in our tests the electrons' masses of 12 semiconductors were 8% off HSE06's."}, "notes": ["A carrier's mass is the harmonic mean over directions.", "The distance to the next band is the least at one k-point, among the states within 0.1 eV of the edge.", "The remaining notes are on the crystal's structure and ground state.", "The gap in r²SCAN is typically 20 to 30% too narrow, by our tests."], "structure": {"cell": {"a": 6.402, "b": 8.356, "c": 5.603}, "sites": [["K", "4a", 0.0733, 0.1286, 0], ["Hf", "4a", 0.087, 0.6032, 0.0301], ["O", "4a", 0.0067, 0.1826, 0.4839], ["N", "4a", 0.1188, 0.5638, 0.391]], "relaxed_in": "r²SCAN", "starting_structure": "a calculated one from the Open Quantum Materials Database"}, "values": {"electron_mass_mₑ": 0.72, "electron_masses_by_direction_mₑ": {"along c": 0.44, "along a": 0.83, "along b": 1.5}, "electron_density_of_states_mass_mₑ": 0.9, "effective_density_of_conduction_states_at_300_K_per_cm3": 2.1e+19, "conduction_bottom_at": "Γ", "distance_to_the_next_conduction_band_eV": 0.0, "hole_mass_mₑ": 4.0, "hole_masses_by_direction_mₑ": {"along b": 2.8, "along a": 3.3, "along c": 11}, "hole_density_of_states_mass_mₑ": 5.4, "effective_density_of_valence_states_at_300_K_per_cm3": 3.2e+20, "valence_top_at": "Γ", "distance_to_the_next_valence_band_eV": 0.02}, "ground_state": {"method": "r²SCAN", "program": "dft", "energy_above_hull_meV_per_atom": 74, "magnetic_order": "none"}, "run_times": {"this_property": ["r²SCAN single point with band energies, 6 runs (16 atoms, 36 k-points): from 16 s (bands at 42 k-points) to 52 s (bands at 320 k-points) on 16 vCPUs, summing to 3.4 min.", "r²SCAN single point with band energies (16 atoms, 36 k-points, bands at 1 k-point): 25 s on 4 vCPUs (Intel Xeon).", "BoltzTraP2, band interpolation and Boltzmann transport (16 atoms, 7 bands, 593 irreducible k-points): 13 s on 4 vCPUs (Intel Xeon).", "Together these used 57 vCPU-minutes."]}}